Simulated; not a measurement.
{"formula": "Na2SeO3", "space_group": "P2_1/c", "property": "spin–orbit splittings at the band edges", "method": {"name": "r²SCAN with spin–orbit coupling", "program": "dft", "known_error": "In our tests on 11 semiconductors with no atom heavier than tellurium, r²SCAN's split-off energies were typically 5% under the measured ones (in Carrier and Wei, arXiv:cond-mat/0403409), while its gaps are usually too narrow, and its spin splittings have had only one test against measurement (Sakano et al., arXiv:1205.3005)."}, "notes": ["The bands, and so the gap, were made self-consistent with spin–orbit coupling, with no atom moved.", "The crystal has an inversion, which with time reversal keeps every level twofold, so no band's spins are split.", "Coordinates of k are in the reciprocal axes of the conventional cell.", "The remaining notes are on the crystal's structure and ground state.", "The gap in r²SCAN is typically 20 to 30% too narrow, by our tests."], "structure": {"cell": {"a": 4.865, "b": 9.942, "c": 6.816, "beta": 91.17}, "sites": [["Na", "4e", 0.2395, 0.087, 0.1497], ["Na", "4e", 0.2576, 0.7468, 0.0884], ["Se", "4e", 0.2761, 0.0836, 0.6872], ["O", "4e", 0.2181, 0.21, 0.8526], ["O", "4e", 0.2531, 0.558, 0.3302], ["O", "4e", 0.3779, 0.5995, 0.837]], "relaxed_in": "r²SCAN", "starting_structure": "a measured one from the Crystallography Open Database"}, "values": {"r²SCAN_gap_without_the_coupling_eV": 4.76, "r²SCAN_gap_with_the_coupling_eV": 4.74, "valence_top_at": "near k = (0.5, 0, −0.25)", "conduction_bottom_at": "zone-boundary point k = (0.5, 0, 0)", "valence_spin_splitting_meV": 0, "valence_spin_splitting_coefficient_α_eV_Å": 0, "conduction_spin_splitting_meV": 0, "conduction_spin_splitting_coefficient_α_eV_Å": 0}, "ground_state": {"method": "r²SCAN", "program": "dft", "energy_above_hull_meV_per_atom": 0, "magnetic_order": "none"}, "notes_on_the_results": {"notes": ["Without the coupling, neither edge is a threefold level that lies clear of the other bands, so no split-off energy is given."]}, "run_times": {"this_property": ["r²SCAN+SOC single point with band energies (24 atoms, 36 k-points, with a search for the band edges over many further k-points): 21 s on 16 vCPUs (AMD EPYC)."]}}